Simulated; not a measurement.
{"step": "NH2* + NH* → NH3* + N*", "face": "Ru(0001)", "about": "Part of a network of reactions for the thermal atomic layer deposition of Ru on itself. The slab was cut from the crystal at rev-vdW-DF2's lattice (a = 2.711, c = 4.276 Å), and is 6.4 Å thick, with its lowest 50% of atoms held. In rev-vdW-DF2's tests of this slab with Cl, CO and an adatom, a finer k-mesh than the energies' moved an energy of adsorption by up to 0.01 eV (0.5%), a wider cell (where the site was the same) by 0.01 eV (0.6%), and more held layers by 0.07 eV (3.3%), where the percentages are of those energies' mean size.", "method": "Plane-wave PAW DFT in our DFT code. rev-vdW-DF2 made the structures and vibrations, from starts that learned potentials proposed, and r²SCAN+rVV10, optB88-vdW and RPBE are single points on those structures. optB88-vdW is close kin to rev-vdW-DF2, so their agreement shows little, and RPBE has no dispersion, so it binds large fragments too weakly. A star marks what is adsorbed. Each fragment is alone in its cell on a clean face, where a film that grows is crowded and rough. Energies are electronic, with no zero-point energy unless they say so. The slab is Ru64, with its lowest 32 atoms held, in a cell of 1.02 nm² by 22.5 Å, with a dipole correction. Its k-mesh is 2×2 shifted for structures and 3×3 shifted for energies, which are extrapolated from a Gaussian smearing of 0.2 eV. Each energy had a search for lower electronic states. rev-vdW-DF2's also tested for a magnet, and the other methods have spin only where it found one. Wavenumbers are with the slab held still, so by the reduced mass the stretch of a bond to one of its atoms is too low, by up to about half where that atom is much the lighter. Reactants and products are each at their lowest found, and apart, from runs that aren't among those timed here. Atoms count as bonded within 1.22 times the sum of their covalent radii plus 0.1 Å, and hollows of different stacking aren't told apart.", "search": "The learned potential PET-MAD began 18 scans and 40 guesses with the bonds half made, and refined the lowest, which it also tried at 24 other places. Another learned potential climbed from 32 copies of the lowest tops. DFT tried 1 of the lowest paths, and a lower one may exist. Moves between sites and conformers are taken to be faster than the step. One calculator jumped between all these structures, which is the likely cause of any warning on its trajectory's energy.", "known_errors": ["Against 15 barriers of small molecules on Ru, Rh, Ir and NiAl, derived from measurements (three are those of functionals that match molecular beams, one of them RPBE), the mean absolute error was 0.41 eV (46% of the mean size) in rev-vdW-DF2, 0.50 (55%) in r²SCAN+rVV10, 0.35 (39%) in optB88-vdW and 0.16 (18%) in RPBE. On average rev-vdW-DF2 put the 7 from the gas 0.56 eV (77%) too low, the 5 splittings on the surface 0.29 eV (31%) too low and the 3 recombinations 0.28 eV (22%) too high. In rev-vdW-DF2, 29 differences between them of over 0.2 eV (0.87 on average) were 58% off, and 86% had the right sign. So rev-vdW-DF2 missed our pass mark (0.2 eV and 25%, with differences under 50% off and 85% right in sign). RPBE met it. Trends between faces are barely tested. No measured case had a halogen, a precursor or a large ligand, or was on Mo or a silicide.", "A random 162 steps were searched again on PET-MAD alone, about three times as hard and from another seed. In rev-vdW-DF2 its top was over 0.1 eV lower (about 14% of a typical barrier) in 24, and that much higher in 11. Only 10 of the lower ones were converged saddles that lead to the products, and those were at most 0.5 eV lower.", "As a test of the program alone, VASP made r²SCAN+rVV10 single points on the same structures for 1099 steps of smaller fragments without spin. Its barriers differed from our DFT code's by a mean 0.004 eV (0.6% of their mean size), and by at most 0.03."], "outcome": "The top is a saddle that was converged on DFT's forces, with a negative curvature along its mode. DFT relaxations from its two sides gave the structures before and after it. Those could stop at 0.05 eV/Å, so either may be a shelf and no true minimum.", "top_above_the_reactants_eV": {"rev-vdW-DF2": 1.21, "r²SCAN+rVV10": 1.28, "optB88-vdW": 1.21, "RPBE": 1.15, "range": "0.13 eV, 11% of their mean size (0.07 eV without RPBE)"}, "reaction_energy_eV": {"rev-vdW-DF2": 0.0, "r²SCAN+rVV10": -0.01, "optB88-vdW": -0.01, "RPBE": -0.14, "range": "0.14 eV, of values near zero (0.01 eV without RPBE)", "signs": "too near zero to tell"}, "rates": {"about": "By transition-state theory, at kT/h over the highest in free energy of the top and the two sides, with no tunnelling, diffusion or count of equivalent paths. Where two fragments meet, a constant is per site, and is to be multiplied by both coverages. The adsorbate's atoms vibrate harmonically on a rigid slab, with imaginary modes and those under 50 cm⁻¹ raised to that, which understates the entropy of what is loosely bound.", "°C": [200, 300, 400], "forward": {"rev-vdW-DF2_zero_point_change_to_the_top_eV": -0.14, "rev-vdW-DF2_prefactor_over_the_top_at_300_°C_per_s": "1.4e+13", "log10_rate_constant_per_s": {"rev-vdW-DF2": [1.6, 3.7, 5.1], "r²SCAN+rVV10": [0.9, 3.1, 4.7], "optB88-vdW": [1.7, 3.7, 5.2], "RPBE": [2.3, 4.2, 5.6], "range": [1.4, 1.1, 0.9], "range_without_RPBE": [0.8, 0.6, 0.5]}}, "backward": {"rev-vdW-DF2_zero_point_change_to_the_top_eV": -0.17, "rev-vdW-DF2_prefactor_over_the_top_at_300_°C_per_s": "1.0e+12", "log10_rate_constant_per_s": {"rev-vdW-DF2": [0.8, 2.8, 4.2], "r²SCAN+rVV10": [0.1, 2.2, 3.6], "optB88-vdW": [0.8, 2.8, 4.2], "RPBE": [0.0, 2.1, 3.6], "range": [0.8, 0.7, 0.6], "range_without_RPBE": [0.7, 0.6, 0.6]}}}, "in_rev-vdW-DF2": {"apart": {"NH2*": "N to 2 Ru", "NH*": "N to 3 Ru", "NH3*": "N to 1 Ru", "N*": "N to 3 Ru"}, "along_the_path": {"before": {"eV_against_the_top_on_the_structures_mesh": -1.17, "parting_N4–H5_Å": 1.03, "forming_N1–H5_Å": 4.4, "bonded": "N to 2 Ru; N to 3 Ru"}, "top": {"eV_against_the_top_on_the_structures_mesh": 0.0, "parting_N4–H5_Å": 1.17, "forming_N1–H5_Å": 1.58, "bonded": "N to 1 Ru; N to 3 Ru"}, "after": {"eV_against_the_top_on_the_structures_mesh": -1.3, "parting_N4–H5_Å": 2.49, "forming_N1–H5_Å": 1.03, "bonded": "N to 1 Ru; N to 3 Ru"}}, "at_the_top": {"bonds_to_the_slab_Å": {"N1–Ru(s)": [2.1], "N4–Ru(s)": [1.99, 1.99, 2.0]}, "own_bonds_Å": {"N1–H2": 1.03, "N1–H3": 1.03, "N4–H5": 1.17}, "bader_charge_e": -0.94, "bader_charges_e": {"N1": -1.06, "H2": 0.34, "H3": 0.35, "N4": -1.04, "H5": 0.47}, "work_function_eV": {"clean": 5.3, "with_it": 4.91}, "d_band_centre_of_the_bonded_atoms_when_clean_eV": -1.46, "largest_move_of_a_slab_atom_Å": 0.12, "wavenumbers_cm-1": "1010i 128 250 374 415 423 500 611 707 711 1095 1472 1615 3328 3424", "structure_Å": "N1 0.00 0.00 2.11; H2 0.12 0.88 2.62; H3 -0.70 -0.55 2.62; N4 2.12 -1.22 1.16; H5 1.36 -0.79 1.94; Ru(s) -0.51 0.29 0.09; Ru(s) 0.76 -2.13 0.02; Ru(s) 2.23 0.41 0.02; Ru(s) 3.60 -2.08 0.10"}}, "run_times": ["a search for a fragment's poses with the learned potential PET-MAD (67 atoms): 60 s on 16 vCPUs (AMD EPYC).", "a search for a step's saddles with the learned potential PET-MAD (69 atoms): 1,318 s on 16 vCPUs (AMD EPYC 9755).", "rev-vdW-DF2 search for a saddle and its ends in our DFT code, with the learned potential PET-MAD choosing the steps (69 atoms): 671 s on 16 vCPUs (AMD EPYC 9755).", "rev-vdW-DF2 relaxation of a slab in our DFT code (64 atoms): 29 s on 16 vCPUs (AMD EPYC).", "rev-vdW-DF2 single point on a slab in our DFT code, with a search for lower electronic states, 3 runs (64 to 69 atoms): 16 to 505 s each on 16 vCPUs (AMD EPYC, AMD EPYC 9755).", "r²SCAN+rVV10 single point on a slab in our DFT code, with a search for lower electronic states, 2 runs (64 to 69 atoms): 130 to 263 s each on 16 vCPUs (AMD EPYC, AMD EPYC 9755).", "optB88-vdW single point on a slab in our DFT code, with a search for lower electronic states, 2 runs (64 to 69 atoms): 32 to 90 s each on 16 vCPUs (AMD EPYC, AMD EPYC 9755).", "RPBE single point on a slab in our DFT code, with a search for lower electronic states, 2 runs (64 to 69 atoms): 24 to 71 s each on 16 vCPUs (AMD EPYC, AMD EPYC 9755).", "searches for saddles and their ends with a learned potential, and not DFT (69 atoms): 19 s on one shared H100.", "rev-vdW-DF2 force constants of an adsorbate by finite differences in our DFT code (69 atoms): 522 s on 16 vCPUs (Intel Xeon 6975P-C)."]}